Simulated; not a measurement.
{"formula": "Tl4HgPu3O12", "space_group": "Im-3m", "property": "magnetic ground state among collinear orders", "method": {"name": "r²SCAN", "program": "dft", "known_error": "On compounds of Ce, Yb and the actinides in our tests, it told rightly whether a magnet has a net moment or is an antiferromagnet in 29 of 41, and gave moments to 30 of 43 that have no magnetic order."}, "notes": ["The moments are spins alone, and a site's is that within a sphere whose radius is about 0.4 of its atom's shortest bond.", "A label such as O1 counts that element's sites, in the structure's order.", "The values with spin–orbit coupling rest on a further run, with no atom moved and the spins started along c. All the others leave it out. A small change in an actinide's spin doesn't show that the coupling matters little.", "A partly filled 5f shell has several states in r²SCAN, and a calculation can end in one that is up to 0.1 eV per atom above the lowest, with another gap and another ranking of the magnetic orders.", "The moments on plutonium are the spins alone, without the orbital moment, which opposes the spin and is usually as large or larger. The real moments on plutonium, and their order, may be quite different, or they may vanish.", "r²SCAN puts the filled 5f levels of plutonium too high and the empty ones too low, so the real gap may be much wider than r²SCAN's, as it was by 1.5 to 2 eV in our tests of three dioxides.", "With spin–orbit coupling a gap in r²SCAN is usually too narrow, so it needn't be nearer the real one than the gap without."], "caution": "Some of these results are doubtful; see the notes after them.", "values": {"magnetic_order": "ferromagnetic", "kind_of_order_is_decided_in_this_method": true, "net_moment_μB_per_formula_unit": 6.0, "magnetisation_T": 0.22, "site_moments_μB": {"Hg": -0.04, "Pu": 1.99, "O1": -0.12, "O2": -0.12}, "with_spin_orbit": {"sizes_of_spin_moments_μB": {"Pu": 1.83}, "net_spin_moment_μB_per_formula_unit": 5.64}, "without_it_on_the_same_k_points": {"sizes_of_spin_moments_μB": {"Pu": 1.99}, "net_spin_moment_μB_per_formula_unit": 6.0}, "list_of_orders": [{"order": "parallel spins", "energy_meV_per_magnetic_atom": 0}, {"order": "spins opposed in 1/3 of the Pu–Pu pairs at 4.30 Å and 2/3 at 6.08 Å", "energy_meV_per_magnetic_atom": 3.8}, {"order": "spins opposed in 1/3 of the Pu–Pu pairs at 4.30 Å and half at 6.08 Å", "energy_meV_per_magnetic_atom": 6.7}, {"order": "spins opposed in 2/3 of the Pu–Pu pairs at 4.30 Å and 2/3 at 6.08 Å", "energy_meV_per_magnetic_atom": 19.4}, {"order": "spins opposed in all of the Pu–Pu pairs at 4.30 Å and none at 6.08 Å", "energy_meV_per_magnetic_atom": 43}]}, "structure": {"cell": {"a": 8.601}, "sites": [["Tl", "8c", 0.25, 0.25, 0.25], ["Hg", "2a", 0, 0, 0], ["Pu", "6b", 0, 0.5, 0.5], ["O", "12d", 0.25, 0, 0.5], ["O", "12e", 0.2775, 0, 0]], "relaxed_in": "r²SCAN", "starting_structure": "a calculated one from the Alexandria database"}, "ground_state": {"method": "r²SCAN", "program": "dft", "energy_above_hull_meV_per_atom": 120}, "notes_on_the_results": {"notes": ["By their coarse meshes of k-points, the list's energies can be several meV off.", "The pairs that O bridges at over 140° are Pu–O–Pu at 4.30 Å (180°).", "This is the lowest state found from six collinear starts. The list's distances and energies, per Pu, are from rougher runs with fewer k-points, on the structure relaxed from parallel spins. With the full k-points, and relaxed only where that promised a gain, the best other state lies 3.9 meV per Pu higher. The gap depends on the magnetic order: on the k-points of the final runs in r²SCAN, an order with opposed spins at +3.9 meV per Pu has a gap about 0.5 eV wider than the given order's. The list leaves out the state without moments, which lies at +647."]}}